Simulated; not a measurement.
{"property": "binding energies and charge levels of a defect pair", "host": "silicon", "formula": "Si", "space_group": "Fd-3m", "defect": "Ga on a site of Si next to Sn on a site of Si", "symbol": "Ga_Si–Sn_Si", "method": "The defects' values and the gaps are calculated by DFT, and not measured. The main ones are the hybrid HSE06's, with r²SCAN's beside them where those were obtained. The program is the DFT code, a plane-wave PAW code, at 420 eV, with one mean-value k-point in each supercell. In every functional the cell is held at r²SCAN's lattice, and the host's sites and the distances between them are r²SCAN's. At each charge r²SCAN relaxed many starts in the small cell (sites, bonds made or broken, spins and random moves), and the best of those in the main cell. HSE06 then relaxed the best few at the charges that might be stable, with further starts where a carrier might settle on one atom. In the main cell the lowest states' energies add r²SCAN's change from that k-point to a 2×2×2 mesh. Charged cells have Kumagai and Oba's correction (Phys. Rev. B 89, 195205), by our own code, with the static permittivity. Band edges are the perfect crystal's in the same functional, a hybrid's from a coarse mesh plus r²SCAN's change to a fine one, and they aren't shifted to the measured gap. A state's change to the 2×2×2 mesh is less sure where it holds a carrier weakly, since r²SCAN then leaves a level partly filled on that mesh. As a check of the size, r²SCAN's lowest structures were relaxed again in the large cell. There is no spin–orbit coupling, dispersion term or vibrational energy. Each run's spin is collinear and fixed. Open shells with no net spin were tried only on dangling bonds in a covalent crystal, or where some moments had turned over by themselves. Holes on separate anions were mostly tried only with parallel spins, so their net spin is undecided.", "known_error": "Against 60 measured levels of pairs, most of them in Si and none a deep one in an oxide, this method's HSE06 missed by 0.09 eV on average and by at most 0.42, so close levels or spins may be in the wrong order, and 14 of the 60 came out metastable or at or beyond a band's edge. Against 18 measured binding energies HSE06 missed by 0.21 eV on average and by at most 0.74, nearly always binding too strongly. Other functionals' values weren't checked against measurements. Levels in wide-gap oxides and nitrides are probably less sure, since they move with the share of exact exchange. The large cell moved about 95% of r²SCAN's levels and bindings by 0.09 eV or less, though it tends to move a layered host's further. Searching 61 defects again, with three times the random moves, found a lower state in HSE06 for 5 of them, by 0.2 to 0.5 eV, and at 7 of 183 stable charges.", "definitions": "The two parts are nearest neighbours of their kinds of site, and an interstitial lies beside its partner or on an atom beside it. A binding energy is the separate parts' energy less the pair's, so it's positive where they attract. At a fixed charge the parts share it in the cheapest way that their counted states allow, which may leave a hole (h⁺) or an electron (e⁻) to the crystal. At a given Fermi level each has its own stable charge, and electrons come and go at that level. A neutral defect is the lowest of its neutral state and its charged ones with their carriers given to the crystal, at the band's edge or self-trapped. Each charge has the lowest sites, shape and spin that were found for it, so a level may join states on unlike sites. Levels are thermodynamic. Stable charges, structures and unlabelled values are HSE06's. A level at or just beyond an edge is of a localised state, and may lie inside the real gap, above all where HSE06's is too narrow. Another functional's values are for the same charges, from its own valence band, and may lie outside its own gap. They're left out where no such state was obtained in it, or its lowest isn't counted. A state isn't counted if a carrier has over 30% of its weight spread on the far half of the atoms, so shallow, hydrogen-like levels are missing, and such a donor or acceptor shows as charged across the gap. Nor is one in which the host breaks down at an extreme charge, by joining its anions with more holes than the parts bring or by further atoms leaving their sites, though most that have a milder charge's shape do count, as do most pairs with v_O at +2. Such states weren't searched in full. A state's energy is its cell's less the perfect cell's, with its electrons exchanged at the valence band's top and no reservoir for its atoms. Its nearest atoms are in Å from its middle. An atom's moment is the spin in its share of the cell, which can be a neighbour's dangling bond's. A small v is a vacancy.", "notes_with_values_in_HSE06_unless_they_name_another_method": [], "band_gap_eV": {"HSE06": 1.14, "r2SCAN": 0.77}, "binding_energies": {"at_fixed_charge": [{"reaction": "Ga_Si(-1) + Sn_Si(0) + h⁺ → Ga_Si–Sn_Si(0)", "binding_eV": {"HSE06": 0.17}}, {"reaction": "Ga_Si(-1) + Sn_Si(0) → Ga_Si–Sn_Si(-1)", "binding_eV": {"HSE06": -0.03, "r2SCAN": -0.03, "r2SCAN_in_the_large_cell": -0.02}}], "by_fermi_level_in_HSE06": [{"fermi_level": "the valence band's top", "reaction": "Ga_Si(-1) + Sn_Si(0) → Ga_Si–Sn_Si(0) + e⁻", "binding_eV": {"HSE06": 0.17}}, {"fermi_level": "mid-gap", "reaction": "Ga_Si(-1) + Sn_Si(0) → Ga_Si–Sn_Si(-1)", "binding_eV": {"HSE06": -0.03}}, {"fermi_level": "the conduction band's bottom", "reaction": "Ga_Si(-1) + Sn_Si(0) → Ga_Si–Sn_Si(-1)", "binding_eV": {"HSE06": -0.03}}], "between_neutral_defects_in_HSE06": {"binding_eV": {"HSE06": 0.17}, "with_their_carriers_in_the_crystal": ["Ga_Si(-1)"]}, "further_apart_in_r2SCAN": {"charge": -1, "about": "Some pairings beyond nearest neighbours, on the nearest pair's kinds of site, each relaxed once at its spin, with no search. A negative energy means that it's bound more strongly.", "pairings": [{"sites_apart_Å": 3.85, "energy_above_the_nearest_pair_eV": {"r2SCAN": -0.01}}, {"sites_apart_Å": 4.52, "energy_above_the_nearest_pair_eV": {"r2SCAN": -0.05}}, {"sites_apart_Å": 5.45, "energy_above_the_nearest_pair_eV": {"r2SCAN": -0.04}}]}}, "stable_charges_in_HSE06": [0, -1], "charge_transition_levels": [{"transition": "(0/-1)", "above_valence_band_eV": {"HSE06": 0.2, "r2SCAN": 0.09, "r2SCAN_in_the_large_cell": 0.11}, "below_conduction_band_in_HSE06_eV": 0.94}], "levels_at_or_just_beyond_an_edge_in_HSE06": [{"transition": "(+1/0)", "above_valence_band_eV": {"HSE06": -0.08}, "below_conduction_band_in_HSE06_eV": 1.22}], "parts_alone": {"Ga_Si": {"stable_charges_in_HSE06": [-1], "charge_transition_levels": []}, "Sn_Si": {"stable_charges_in_HSE06": [0], "charge_transition_levels": []}}, "states": [{"method": "HSE06, with r²SCAN's change to the finer mesh in its energy", "charge": 1, "stable_for_fermi_levels_eV": null, "net_spin_μB": 0, "structure": "One Ga lies 0.33 Å from a 4-fold site of Si, with 3 Si at 2.35 to 2.37 Å and 1 Sn at 2.76 Å. One Sn lies on a 4-fold site of Si, with 3 Si at 2.52 to 2.53 Å and 1 Ga at 2.76 Å. Those two atoms are 2.76 Å apart.", "energy_eV": {"HSE06": -8537.566}, "of_which_Kumagai_Oba_correction_eV": 0.122}, {"method": "HSE06, with r²SCAN's change to the finer mesh in its energy", "charge": 0, "stable_for_fermi_levels_eV": [0.0, 0.2], "net_spin_μB": 1, "structure": "One Ga lies on a 4-fold site of Si, with 3 Si at 2.36 to 2.37 Å and 1 Sn at 2.67 Å. One Sn lies on a 4-fold site of Si, with 3 Si at 2.52 to 2.53 Å and 1 Ga at 2.67 Å. Those two atoms are 2.67 Å apart. Its largest moments, in μB, are 0.21 on Sn and 0.15 on Ga.", "energy_eV": {"HSE06": -8537.642}, "of_which_Kumagai_Oba_correction_eV": 0, "nearest_atoms": ["Ga -0.77 0.76 0.78", "Sn 0.77 -0.76 -0.78", "Si -2.02 -0.81 2.02", "Si 0.82 2.00 2.01", "Si -2.01 2.00 -0.82", "Si 2.21 0.73 -2.21", "Si -0.74 -2.20 -2.20", "Si 2.20 -2.20 0.74"]}, {"method": "HSE06, with r²SCAN's change to the finer mesh in its energy", "charge": -1, "stable_for_fermi_levels_eV": [0.2, 1.14], "net_spin_μB": 0, "structure": "One Sn lies on a 4-fold site of Si, with 3 Si at 2.53 Å and 1 Ga at 2.55 Å. One Ga lies on a 4-fold site of Si, with 3 Si at 2.36 Å and 1 Sn at 2.55 Å. Those two atoms are 2.55 Å apart.", "energy_eV": {"HSE06": -8537.443}, "of_which_Kumagai_Oba_correction_eV": 0.051, "nearest_atoms": ["Sn -0.74 -0.74 0.74", "Ga 0.74 0.74 -0.74", "Si 2.02 -0.78 -2.02", "Si -0.78 2.02 -2.02", "Si 2.02 2.02 0.78", "Si -2.21 -2.21 -0.69", "Si 0.69 -2.21 2.21", "Si -2.21 0.69 2.21"]}], "search": {"charges_tried": [-3, -2, -1, 0, 1, 2, 3], "r2SCAN_relaxations_in_the_small_cell": 232, "r2SCAN_relaxations_in_the_main_cell": 9, "HSE06_relaxations": 3}, "host_crystal": {"lattice": "relaxed in r²SCAN", "primitive_cell_Å": ["0.0000 2.7221 -2.7221", "-2.7221 -2.7221 0.0000", "0.0000 2.7221 2.7221"], "atoms_Å": ["Si -2.0415 0.6805 -2.0416", "Si -0.6805 2.0416 2.0416"], "static_permittivity_in_r2SCAN_xx_yy_zz": [11.7, 11.7, 11.7], "supercells": {"small": {"atoms": 64, "nearest_image_Å": 10.9}, "main": {"atoms": 216, "nearest_image_Å": 16.3, "matrix": [[-3, -6, -3], [-3, 0, 3], [-3, 0, -3]], "k_point": [0.23, -0.23, -0.25]}, "large": {"atoms": 512, "nearest_image_Å": 21.8}}}, "run_times": ["search of many r²SCAN relaxations, four at a time, in the small cell, 10 runs (64 atoms): 303 to 753 s each on 16 vCPUs (AMD EPYC).", "r²SCAN relaxation, in the main cell, 13 runs: 70 to 229 s each on 8 vCPUs (AMD EPYC).", "HSE06 band edges, in the primitive cell (2 atoms): 7 s on 32 vCPUs (AMD EPYC).", "r²SCAN band edges, in the primitive cell, 2 runs (2 atoms): 6 to 14 s each on 32 vCPUs (AMD EPYC).", "HSE06 relaxation, in the main cell, 4 runs: 7 to 16 s each on one H100.", "r²SCAN single point, in the main cell on 2×2×2 k-points, 11 runs: 87 to 285 s each on 16 vCPUs (AMD EPYC).", "r²SCAN single point, in the main cell, 3 runs: 56 to 116 s each on 8 vCPUs (AMD EPYC).", "r²SCAN relaxation, in the large cell: 113 s on 32 vCPUs (AMD EPYC).", "r²SCAN relaxation, in the large cell, 3 runs: 8 to 15 s each on one H100."]}